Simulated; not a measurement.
{"fragment": "BHN(C(CH3)(NCH3))(CH3)", "formula": "BC4H10N2", "face": "Ru(10-11)", "about": "Part of a network of reactions for the thermal atomic layer deposition of Ru on itself. The slab was cut from the crystal at rev-vdW-DF2's lattice (a = 2.711, c = 4.276 Å), and is 6.5 Å thick, with its lowest 50% of atoms held. In rev-vdW-DF2 its surface energy is 10% above that of the lowest face that was tried, (0001). In rev-vdW-DF2's tests of this slab with Cl, CO and an adatom, a finer k-mesh than the energies' moved an energy of adsorption by up to 0.02 eV (1.0%), a wider cell (where the site was the same) by 0.008 eV (0.4%), and more held layers by 0.09 eV (4.8%), where the percentages are of those energies' mean size.", "method": "Plane-wave PAW DFT. rev-vdW-DF2 made the structures and vibrations, from starts that learned potentials proposed, and r²SCAN+rVV10, optB88-vdW and RPBE are single points on those structures. optB88-vdW is close kin to rev-vdW-DF2, so their agreement shows little, and RPBE has no dispersion, so it binds large fragments too weakly. A star marks what is adsorbed. Each fragment is alone in its cell on a clean face, where a film that grows is crowded and rough. Energies are electronic, with no zero-point energy unless they say so. The slab is Ru56, with its lowest 28 atoms held, in a cell of 0.93 nm² by 25 Å, with a dipole correction. Its k-mesh is 2×2 shifted for structures and 3×3 for energies, which are extrapolated from a Gaussian smearing of 0.2 eV. Each energy had a search for lower electronic states. rev-vdW-DF2's also tested for a magnet, and the other methods have spin only where it found one. Free molecules and solids were relaxed in rev-vdW-DF2 too, in cells and meshes of their own, and each method has one cutoff for them and the slab. Atoms count as bonded within 1.22 times the sum of their covalent radii plus 0.1 Å, and hollows of different stacking aren't told apart. Wavenumbers are with the slab held still, so by the reduced mass the stretch of a bond to one of its atoms is too low, by up to about half where that atom is much the lighter.", "search": "The learned potential PET-MAD relaxed 112 starts, which were made by docking it at random sites. It then tried 96 changes to the lowest. Another learned potential relaxed 144 more starts. DFT relaxed 5 of the proposed structures.", "known_errors": ["Against 9 binding energies of H, O and small molecules on Ru, Rh and Ir, derived from measurements, the mean absolute error was 0.33 eV (29% of the mean size) in rev-vdW-DF2, 0.49 (43%) in r²SCAN+rVV10, 0.33 (29%) in optB88-vdW and 0.29 (25%) in RPBE. In rev-vdW-DF2, all of them were too strong. RPBE's error is mostly that of NH₃ and two alkanes, which it binds too weakly or not at all. In rev-vdW-DF2, 7 differences between them of over 0.2 eV (0.61 on average) were 25% off, and 100% had the right sign. So rev-vdW-DF2 missed our pass mark (0.2 eV and 25%, with differences under 50% off and 85% right in sign). Trends between faces are barely tested. No measured case had a halogen, a precursor or a large ligand, or was on Mo or a compound.", "A random 75 early fragments were searched again, about three times as hard and from another seed. In rev-vdW-DF2 that found a state over 0.1 eV lower (3% of a mean formation energy) in 6 of them, by at most 0.8 eV. The larger ones among them had had about 50 to 65 starts on PET-MAD, where later ones have 112."], "first_starts_that_became_something_else_on_PET-MAD": {"BN(C(CH3)(NCH3))(CH3)* + H*": 12}, "formation_energy_eV": {"reaction": "BH3(g) + 2 NH3(g) + 4 CH4(g) → BHN(C(CH3)(NCH3))(CH3)* + 7.5 H2(g)", "rev-vdW-DF2": -0.37, "r²SCAN+rVV10": -0.15, "optB88-vdW": -0.15, "RPBE": 2.57, "range": "2.94 eV, 363% of their mean size (0.22 eV without RPBE)", "signs": "differ, but only by RPBE's"}, "in_rev-vdW-DF2": {"bonded": "B to 4 Ru; H to 2 Ru; N to 1 Ru; C to 1 Ru; N to 2 Ru", "bonds_to_the_slab_Å": {"B1–Ru(s)": [2.16, 2.16, 2.33, 2.38], "H2–Ru(s)": [1.96, 1.98], "N3–Ru(s)": [2.15], "C8–Ru(s)": [2.11], "N13–Ru(s)": [2.12, 2.14]}, "own_bonds_Å": {"B1–H2": 1.37, "B1–N3": 1.51, "N3–C4": 1.48, "N3–C8": 1.47, "C8–C9": 1.51, "C8–N13": 1.42, "N13–C14": 1.47}, "bader_charge_e": -0.55, "bader_charges_e": {"B1": 0.81, "N3": -1.29, "C4": 0.3, "C8": 0.53, "C9": 0.02, "N13": -1.0, "C14": 0.31}, "work_function_eV": {"clean": 5.2, "with_it": 3.95}, "d_band_centre_of_the_bonded_atoms_when_clean_eV": -1.38, "largest_move_of_a_slab_atom_Å": 0.14, "wavenumbers_cm-1": "123 124 137 149 166 212 227 244 264 274 328 349 379 398 485 536 544 605 619 713 830 914 925 1004 1029 1058 1070 1090 1101 1151 1186 1228 1346 1379 1383 1407 1410 1420 1424 1431 1437 1449 2898 2902 2918 2973 2985 2991 2995 3013 3030", "poses_and_their_eV_above_it_on_the_structures_mesh": [["B to 4 Ru; H to 2 Ru; N to 1 Ru; C to 1 Ru; N to 2 Ru", 0.0], ["B to 4 Ru; H to 1 Ru; N to 1 Ru; C to 1 Ru; N to 2 Ru", 0.09], ["B to 4 Ru; H to 2 Ru; N to 1 Ru; C to 1 Ru; N to 2 Ru", 0.23], ["B to 3 Ru; H to 1 Ru; N to 1 Ru; C to 1 Ru; N to 2 Ru", 0.32]], "structure_Å": "B1 0.00 0.00 1.04; H2 -1.32 0.04 1.43; N3 0.97 0.86 1.80; C4 0.56 1.85 2.82; H5 1.26 2.70 2.82; H6 0.52 1.38 3.81; H7 -0.44 2.23 2.55; C8 2.35 0.38 1.97; C9 2.51 -0.60 3.11; H10 2.41 -0.10 4.09; H11 3.49 -1.11 3.08; H12 1.73 -1.37 3.02; N13 3.35 1.36 1.72; C14 4.45 1.49 2.69; H15 4.06 1.92 3.62; H16 4.94 0.53 2.90; H17 5.21 2.17 2.27; Ru(s) 1.01 -1.39 -0.27; Ru(s) 1.02 1.38 -0.29; Ru(s) -1.67 1.37 0.02; Ru(s) -1.61 -1.39 0.10; Ru(s) 3.28 -0.05 0.13; Ru(s) 3.25 2.74 0.09"}, "doubts": ["Some of these results are doubtful; see the notes after them."], "notes_on_the_results": {"doubts": ["In DFT 1 of its 5 starts didn't stay whole, and the lowest of those became BN(C(CH3)(NCH3))(CH3)* + H*, so this minimum may be a high and short-lived one, whose energy is no guide to how strongly the face binds it."]}, "run_times": ["a search for a fragment's poses with the learned potential PET-MAD (73 atoms): 700 s on 16 vCPUs (Intel Xeon).", "relaxations with a learned potential, and not DFT (73 atoms): 27 s on one shared H100.", "rev-vdW-DF2 relaxation of a slab, 6 runs (56 to 73 atoms): 27 to 190 s each on 16 vCPUs (AMD EPYC, Intel Xeon).", "rev-vdW-DF2 single point on a slab, with a search for lower electronic states, 3 runs (56 to 73 atoms): 19 to 886 s each on 16 vCPUs (AMD EPYC, Intel Xeon).", "r²SCAN+rVV10 single point on a slab, with a search for lower electronic states, 2 runs (56 to 73 atoms): 107 to 451 s each on 16 vCPUs (AMD EPYC, Intel Xeon).", "optB88-vdW single point on a slab, with a search for lower electronic states, 2 runs (56 to 73 atoms): 42 to 68 s each on 16 vCPUs (AMD EPYC, Intel Xeon).", "RPBE single point on a slab, with a search for lower electronic states, 2 runs (56 to 73 atoms): 29 to 72 s each on 16 vCPUs (AMD EPYC).", "rev-vdW-DF2 force constants of an adsorbate by finite differences in the DFT code, 3 runs (73 atoms): 389 to 659 s each on 16 vCPUs (AMD EPYC)."]}